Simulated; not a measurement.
{"formula": "Ca3Cu2O5", "space_group": "Immm", "property": "core-level shift in X-ray photoemission", "of": {"line": "Ca 2p", "reference": "calcium, in space group 225"}, "method": {"name": "r²SCAN without spin–orbit coupling, with a core electron taken out of one atom in a supercell of 120 atoms, and the valence electrons relaxed (ΔSCF). Our own script subtracts the reference crystal's result", "program": "VASP 6.6.1, with our DFT code and pydefect 0.10.1 for a charged supercell's images", "known_error": "Our only tests on magnets were ten lines of Fe, Co, Ni, NiO, Co₃Sn₂S₂, CuBi₂O₄ and VN (to which r²SCAN gives moments), of which divalent Cu's lay 1.5 eV below the measured one, and the others from 0.7 below to 0.4 above, while in ionic oxides without moments most lines were about 1 eV too high."}, "notes": ["The hole leaves the supercell charged. The screening part includes a correction of +0.28 eV for its periodic images, with the electrons' permittivity of 4.0 to 10.0 that our DFT code gives in PBEsol+U.", "Counted from the valence band's top, as the known error's measurements of such crystals are too, a shift tells as much of that top as of the atom's charge. Counted from the Fermi level, as most spectra are, the line would lie higher by up to that top's real distance from the conduction band. The top is r²SCAN's, whose error differs between kinds of state, so a small shift between two crystals with unlike tops may be the functional's.", "The sites of Ca are numbered as the structure lists them, and a value without a site is the mean over its atoms.", "A positive shift is a higher binding energy than the reference's. The initial-state part is from the level's depth in the ground state, and the screening part is positive where the hole is screened less well than in the reference. Satellites, vibrations and surfaces are left out.", "The level's depth is from the crystal's own cell, and the screening part from two runs of the supercell with the same settings, with the hole and without. There the hole's atom is a species of its own, and the others may have softer PAW files.", "The reference was calculated at its measured structure.", "The remaining notes are on the crystal's structure and ground state.", "r²SCAN can choose the wrong magnetic order, or give one to a crystal that really has none."], "caution": "The crystal's structure or ground state is in some doubt; see the notes after the results.", "structure": {"cell": {"a": 3.215, "b": 3.801, "c": 19.801}, "sites": [["Ca", "2a", 0, 0, 0], ["Ca", "4i", 0, 0, 0.188], ["Cu", "4i", 0, 0, 0.4024], ["O", "2c", 0.5, 0.5, 0], ["O", "4i", 0, 0, 0.3046], ["O", "4j", 0.5, 0, 0.0961]], "relaxed_in": "r²SCAN", "starting_structure": "a calculated one, made by putting other elements into a structure from the Materials Project or the Crystallography Open Database and relaxing it with the learned potential PET-OMat"}, "values": {"binding_energy_from_the_valence_band_top_eV": 344.69, "binding_energy_shift_eV": -1.51, "initial_state_part_eV": -3.63, "screening_part_eV": 2.13, "binding_energy_from_the_valence_band_top_by_site_eV": {"Ca1": 344.87, "Ca2": 344.61}, "binding_energy_shift_by_site_eV": {"Ca1": -1.33, "Ca2": -1.59}, "initial_state_part_by_site_eV": {"Ca1": -3.51, "Ca2": -3.7}, "screening_part_by_site_eV": {"Ca1": 2.18, "Ca2": 2.1}, "counted_from": "the valence band's top", "reference_counted_from": "the Fermi level"}, "ground_state": {"method": "r²SCAN", "program": "our DFT code", "energy_above_hull_meV_per_atom": 4, "magnetic_order": "antiferromagnetic"}, "notes_on_the_results": {"notes": ["The spins were started in the crystal's antiferromagnetic order. The reference, calcium, is calculated with no moments allowed, so any shift includes what the moments themselves do.", "The remaining notes are on the crystal's structure and ground state.", "Without a U, the gap in r²SCAN of a compound with moments on an open d shell can be several times too narrow."]}, "run_times": {"this_property": ["Our DFT code, PBEsol+U DFPT permittivity and Born charges with their ground state (20 atoms, 162 k-points, further k-points of its own for the field's response, spin-polarised): 4.2 min on 16 vCPUs (AMD EPYC).", "pydefect, image-charge correction: 2 s on 4 vCPUs (Intel Xeon).", "Its runs, timed or not, include those on its reference."]}}